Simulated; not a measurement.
{"formula": "Li2HfO3", "space_group": "C2/c", "property": "point defect", "of": {"defect": "Li on Hf's site"}, "method": {"name": "HSE06 supercell at one k-point, with the atoms held where r²SCAN left them after a search in PBEsol, and corrected for its size", "program": "VASP 6.6.1, with our DFT code for the band gap and the permittivities, and pydefect 0.10.1 for the correction", "known_error": "This sort of defect wasn't checked systematically, but donors' levels deeper than 0.1 eV were 0.3 eV from measured ones on average, and anion vacancies' 0.5 eV; it binds localised holes less deeply than our study in r²SCAN, by up to 2 eV in the widest gaps."}, "notes": ["Charges from +3 to −3 were calculated, in a supercell of 96 atoms whose images lie 10.7 Å apart. There, at one mean-value k-point, away from Γ, VASP relaxed 29 defect structures with PBEsol, and then, with r²SCAN, the best at each charge that the defect held. A relaxation stops, often at its first step in the second functional, once it is predicted to gain under 4 meV more in the first or 8 meV in the second, and that gain is counted. One that runs out of steps may have up to 50 meV left. The size correction (after Kumagai and Oba) uses a static permittivity of 19 to 47 by axis.", "This Li has no valence electron left to give once the defect's charge is −3, so at +1 the further holes are on the host's atoms. Only the nearest neighbours are listed, so longer bonds may be left out.", "The remaining notes are on the crystal's structure and ground state.", "The gap in r²SCAN is typically 20 to 30% too narrow, by our tests."], "caution": "Some of these results are doubtful; see the notes after them.", "structure": {"cell": {"a": 5.363, "b": 8.967, "c": 5.359, "beta": 112.29}, "sites": [["Li", "4e", 0, 0.2407, 0.25], ["Li", "4e", 0, 0.9249, 0.25], ["Hf", "4e", 0, 0.5913, 0.25], ["O", "4c", 0.25, 0.25, 0], ["O", "8f", 0.2298, 0.4243, 0.5135]], "relaxed_in": "r²SCAN", "starting_structure": "a calculated one from the Materials Cloud three-dimensional crystals database, as copied in the data set Massive Atomic Diversity"}, "values": {"host_band_gap_eV": 6.02, "stable_charges": null, "transition_levels": [{"charges": "+2/+1", "above_valence_band_eV": null, "below_conduction_band_eV": null}, {"charges": "+1/0", "above_valence_band_eV": null, "below_conduction_band_eV": null}, {"charges": "0/-2", "above_valence_band_eV": null, "below_conduction_band_eV": null}, {"charges": "-2/-3", "above_valence_band_eV": 1.44, "below_conduction_band_eV": 4.58}]}, "ground_state": {"method": "r²SCAN", "program": "our DFT code", "energy_above_hull_meV_per_atom": 0, "magnetic_order": "none"}, "notes_on_the_results": {"notes": ["VASP then ran HSE06 on five of the defect's structures and on the perfect cell, with the atoms held. Those are the states that were stable in r²SCAN or might become so, and the hybrid hasn't tested any other charge. The valence-band top is the perfect cell's highest level, moved by r²SCAN's step from its k-point to the true top, and the gap of 6.0 eV is HSE06's by our DFT code. These values leave out spin–orbit coupling, which narrows the ground state's gap by 0.02 eV.", "As the Fermi level rises through the gap, the defect's charge seems to go from +2 to +1, then 0, then −2, then −3. (+2/+1) isn't settled, and came out 0.46 eV above the valence-band top and 5.56 eV below the conduction-band bottom. (+1/0) isn't settled, and came out 1.19 eV above the valence-band top and 4.83 eV below the conduction-band bottom. (0/−2) isn't settled: at a charge of −1, a further hole may well be held like the one before it, but this method can't show by how much. Whatever that state's energy, the charges 0 and −2 cross 1.37 eV above the valence-band top and 4.65 eV below the conduction-band bottom. The charge of 0 may not be stable at all, since the state at a charge of −1 may lie lower. (−2/−3) lies 1.44 eV above the valence-band top and 4.58 eV below the conduction-band bottom.", "Counting from the valence-band top, the study from r²SCAN's energies, in the same gap, has (+2/+1) at 0.71 eV; (+1/−2) unsettled at 0.99 eV; (−2/−3) at 2.02 eV. That study's energy at a charge of −2 isn't plain r²SCAN's, whose self-interaction tends to spread a carrier. The trapped hole's energy is taken from its orbital, as calculated in the same structure without that carrier. Not all of that study's levels are settled.", "At a charge of −3, it has 6 O at 2.08 to 2.26 Å, where Hf had 6 O at 2.06 to 2.11 Å. At a charge of −2, with one unpaired electron and 73% of the atoms' spin on one O, it has 6 O at 2.04 to 2.29 Å, where Hf had 6 O at 2.06 to 2.11 Å. At a charge of 0, with one unpaired electron and 88% of the atoms' spin on two O, it has 4 O at 1.89 to 2.00 Å, where Hf had 6 O at 2.06 to 2.11 Å (of which 2 O are now 2.45 to 2.60 Å away), and lies 0.5 Å off the site, and one O atom has moved 1.7 Å off its site, and two O have formed a bond of 1.36 Å. At a charge of +1, it has 4 O at 1.84 to 1.92 Å, where Hf had 6 O at 2.06 to 2.11 Å (of which 2 O are now 2.33 to 2.44 Å away), and lies 0.7 Å off the site, and one O atom has moved 1.8 Å off its site, and two O have formed a bond of 1.48 Å. At a charge of +2, with one unpaired electron and 57% of the atoms' spin on one O, it has 5 O at 1.83 to 2.15 Å, where Hf had 6 O at 2.06 to 2.11 Å (of which 1 O is now 2.47 Å away), and lies 0.7 Å off the site, and one O atom has moved 1.8 Å off its site, and two O have formed a bond of 1.43 Å.", "At a charge of +2, HSE06 leaves a force of 1.1 eV/Å, net of any in the perfect cell, on an atom, so that state might gain up to some tenths of an eV by relaxing. With self-interaction taken out, the study in r²SCAN traps a hole 2.02 eV from the valence-band top, at a charge of −2. Methods can differ by half an eV or more on such a carrier, even on one structure.", "HSE06 often makes so wide a gap too narrow, by a few tenths of an eV or, in the widest, by over 2 eV, so levels may lie further from one edge or both than is given, and one just inside the true gap may be missed."]}, "run_times": {"this_property": ["Our DFT code, r²SCAN single point (12 atoms, 84 k-points): 6 s on 4 vCPUs (Intel Xeon 6975P-C).", "Our DFT code, HSE06 single point with band energies (12 atoms, 60 k-points, bands at 3 k-points): 42 s on 16 vCPUs (Intel Xeon).", "Our DFT code, r²SCAN single point with band energies (12 atoms, 180 k-points, bands at 4 k-points): 26 s on 4 vCPUs (Intel Xeon 6975P-C).", "Our DFT code, r²SCAN DFPT Γ-point phonons, permittivity and Born charges with their ground state (12 atoms, 84 k-points, further k-points of its own for the field's response): 33 s on 4 vCPUs (AMD EPYC 9R45).", "pydefect, finite-size charge corrections, 43 runs: 2 to 6 s each on 4 vCPUs, summing to 2.1 min.", "Its runs, timed or not, include those on the perfect crystal, and the semilocal search for the defect's structures."]}}